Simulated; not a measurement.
{"formula": "Ni2Si", "space_group": "P6_3/mmc", "property": "surface energy and work function", "of": {"face": "(1 0 -1 0)", "termination": "NiSi, with 2 Ni at 1.12 Å beneath it as cut"}, "method": {"name": "r²SCAN on a slab", "program": "dft", "known_error": "In our r²SCAN tests, work functions were 0.2 eV too low on average and up to 0.7 (37 faces of 16 crystals), and five elements' mean surface energies within 21% of measurement; compounds' are untested."}, "notes": ["The slab has no spin, so any moment that Ni would take up at the face is left out.", "The surface stress is rough: in our test on one face of a metal, it went from 0.8 to 1.9 N/m with the mesh and the thickness.", "The cut breaks 42.0 Ni–Si (2.23 to 2.55 Å) and 21.0 Ni–Ni (2.55 Å) bonds per nm², for the two new faces together.", "The slab is bare and stoichiometric. A learned potential (PET-OMat) chose its cut and starting positions, from which r²SCAN relaxed it, with its middle held. A reconstruction may have been missed, and no other thickness was tried.", "The remaining notes are on the crystal's structure and ground state.", "A real form can lie above another if it is made at high pressure or temperature. DFT can also misrank two forms, as r²SCAN puts rutile above anatase, and hcp Co above bcc."], "caution": "Some of these results are doubtful; see the notes after them.", "structure": {"cell": {"a": 3.87, "c": 4.926}, "sites": [["Ni", "2a", 0, 0, 0], ["Ni", "2c", "1/3", "2/3", 0.25], ["Si", "2d", "1/3", "2/3", 0.75]], "relaxed_in": "r²SCAN", "starting_structure": "a calculated one from the Materials Project", "slab": {"atoms": 30, "thickness_A": 16.8, "surface_cell": {"a": 3.87, "b": 4.93, "gamma": 90.0}}}, "values": {"surface_energy_J_per_m2": 2.23, "work_function_eV": 4.84, "tensile_surface_stress_averaged_over_directions_N_per_m": 5.4, "outer_atoms_move_out_from_slab_middle_A": {"Ni": -0.01, "Si": -0.05}}, "measured": ["Measured on Ni2Si (Pnma): work function 4.9 eV.", "Measured on Ni2Si (Pnma): work function 4.94 eV."], "ground_state": {"method": "r²SCAN", "program": "dft", "energy_above_hull_meV_per_atom": 50, "magnetic_order": "none"}, "notes_on_the_results": {"notes": ["Relaxed in a learned potential, the crystal itself gains a little by distorting, which may have lowered this surface energy by up to 0.14 J/m².", "Another cut of this face gives 2.16 J/m².", "The remaining notes are on the crystal's structure and ground state.", "The crystal lies 50 meV per atom above another structure of this formula, a measured one (COD 2310985) in space group Pnma."]}, "run_times": {"this_property": ["The learned potential PET-OMat, screening and relaxations of candidate slabs, 3 runs (at most 112 atoms): from 48 s (1 face) to 5.4 min (13 faces) on 16 vCPUs (AMD EPYC), summing to 7.2 min.", "r²SCAN relaxation in a fixed cell, 5 runs (cell with vacuum): from 47 s (18 atoms, 100 k-points, 5 steps) to 5.5 min (60 atoms, 40 k-points, 4 steps) on 16 vCPUs (AMD EPYC), summing to 16 min.", "r²SCAN single point, 6 runs: from 24 s (12 atoms, 1,764 k-points) to 2.6 min (60 atoms, 77 k-points, cell with vacuum) on 16 vCPUs (AMD EPYC), summing to 6.5 min.", "r²SCAN single point, 4 runs: from 17 s (6 atoms, 14×14×14 k-mesh) to 73 s (6 atoms, 3,366 k-points) on 4 vCPUs (AMD EPYC), summing to 3.5 min.", "Together these used 8.1 vCPU-hours.", "These runs were for 5 cuts of its faces together."]}}